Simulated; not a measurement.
{"formula": "PdSn5As4", "space_group": "I4/mmm", "property": "band gap", "method": {"name": "HSE06, without phonons or spin–orbit coupling, but for the values that name the coupling", "program": "dft", "known_error": "In our tests HSE06 closed several narrow gaps, of up to 0.3 eV, and an optical one of 0.75 eV. A zero can also be false where the real crystal has a lower symmetry."}, "values": {"band_gap_eV": 0.0, "band_gap_with_spin_orbit_eV": 0.0}, "structure": {"cell": {"a": 4.009, "c": 28.626}, "sites": [["Pd", "2a", 0, 0, 0], ["Sn", "2b", 0, 0, 0.5], ["Sn", "4e", 0, 0, 0.0953], ["Sn", "4e", 0, 0, 0.2991], ["As", "4e", 0, 0, 0.1985], ["As", "4e", 0, 0, 0.3966]], "relaxed_in": "r²SCAN", "starting_structure": "a calculated one from the Alexandria database"}, "ground_state": {"method": "r²SCAN", "program": "dft", "energy_above_hull_meV_per_atom": 90, "band_gap_eV": 0.0, "band_gap_with_spin_orbit_eV": 0.0, "magnetic_order": "none"}, "notes_on_the_results": {"notes": ["When HSE06 is made self-consistent with spin–orbit coupling, there is still no gap."]}, "run_times": {"this_property": ["HSE06 single point with band energies (10 atoms, 81 k-points, bands at 12 k-points): 32 s on 16 vCPUs (AMD EPYC).", "r²SCAN+SOC single point with band energies (10 atoms, 128 k-points, with a search for the band edges over many further k-points): 42 s on 16 vCPUs (AMD EPYC).", "HSE06+SOC single point with band energies (10 atoms, 81 k-points, bands at 5 k-points): 2.6 min on 32 vCPUs (AMD EPYC).", "Together these used 1.7 vCPU-hours."]}}